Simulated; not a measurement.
{"formula": "La2SnSi2", "space_group": "Cmmm", "property": "relaxed structure and formation energy", "method": {"name": "r²SCAN", "program": "dft", "known_error": "On alloys and other crystals with few anions or none in our tests, it missed measured formation enthalpies by 0.05 eV per atom and volumes by 1.5% on average. Its competing phases and elements may have used any of our builds. Put on one zero, their energies agreed within 0.13 meV per atom in nine of ten, but about one magnetic run in fifty ended in another state."}, "notes": ["A learned potential took the relaxation's first steps, and DFT finished it. No distortion of lower symmetry was looked for, except any that an order of spins or orbitals brings, so the crystal may be unstable against one.", "The values with spin–orbit coupling rest on a further run, with no atom moved. All the others leave it out.", "The hull is built from a list of measured and predicted phases of these elements, in the same method. Most of those were relaxed by a learned potential and then loosely by DFT, which in a few left the potential's cell as it was.", "The states at the Fermi level are averaged over about 0.1 eV.", "The formation energy is relative to double hcp La, grey Sn and diamond Si.", "r²SCAN puts grey tin, the reference for Sn, about 0.1 eV per atom too far below white tin, the metal (against the real difference in Mehl et al., arXiv:2010.07168). So a metal's formation energy can be about 0.1 eV too high for each Sn atom, as our fit to measured intermetallics also finds, with a wide scatter. That changes its energy above the hull only where elemental Sn is a competing phase."], "caution": "Some of these results are doubtful; see the notes after them.", "structure": {"cell": {"a": 3.927, "b": 14.586, "c": 4.453}, "sites": [["La", "4i", 0, 0.1313, 0], ["Sn", "2c", 0.5, 0, 0.5], ["Si", "4j", 0, 0.2962, 0.5]], "relaxed_in": "r²SCAN", "before_relaxation": {"source": "a calculated one from the Alexandria database", "space_group": "Cmmm", "cell": {"a": 3.92, "b": 14.58, "c": 4.439}, "sites": [["La", "4i", 0, 0.1322, 0], ["Sn", "2c", 0.5, 0, 0.5], ["Si", "4j", 0, 0.2969, 0.5]]}}, "values": {"formation_energy_eV_per_atom": -0.789, "energy_above_hull_meV_per_atom": 8, "cohesive_energy_eV_per_atom": 4.88, "band_gap_eV": 0.0, "states_at_fermi_level_per_eV_per_atom": 0.55, "unenhanced_sommerfeld_coefficient_mJ_per_K2_per_mol_of_atoms": 1.29, "density_g_per_cm3": 5.89, "volume_Å3_per_atom": 25.51, "magnetic_order": "none", "formation_energy_with_spin_orbit_eV_per_atom": -0.79, "band_gap_with_spin_orbit_eV": 0.0, "states_at_fermi_level_with_spin_orbit_per_eV_per_atom": 0.56, "dimensions_of_bonding": 3, "is_polar": false, "nearest_neighbours_Å": {"Si–Si": 2.38, "Sn–Si": 2.97, "La–Si": 3.15}, "neighbours": {"La": "6 Si (4 at 3.15 and 2 at 3.28 Å), 4 Sn at 3.53 Å and 5 La (1 at 3.83, 2 at 3.93 and 2 at 3.98 Å)", "Sn": "2 Si at 2.97 Å (180° apart) and 8 La at 3.53 Å", "Si": "2 Si at 2.38 Å (111° apart), 1 Sn at 2.97 Å and 6 La (4 at 3.15 and 2 at 3.28 Å)"}, "shortest_distances_of_other_pairs_Å": {"Sn–Sn": 3.93}, "lowest_mixture_of_other_formulas": [{"formula": "La3Si5", "space_group": "P-62c", "share_of_atoms": 0.64, "formation_energy_eV_per_atom": -0.753, "structure_is_by_analogy": true}, {"formula": "La3Sn4", "space_group": "Cmcm", "share_of_atoms": 0.28, "formation_energy_eV_per_atom": -0.861, "structure_is_from": "the Materials Project"}, {"formula": "LaSn", "space_group": "Cmcm", "share_of_atoms": 0.08, "formation_energy_eV_per_atom": -0.919, "structure_is_from": "the Materials Project"}], "energy_above_that_mixture_meV_per_atom": 8}, "notes_on_the_results": {"notes": ["In a separate calculation of its elastic constants at 0 K, a strain lowered the structure's energy, so it came out mechanically unstable. These values are for it undistorted.", "Learned potentials relaxed some other structures of this formula and put them higher, and DFT didn't calculate them, so one may still be lower. The nearest is in space group P4/mbm, and is estimated to lie about 30 meV per atom higher.", "The relaxed crystal is itself among the listed phases, one from Alexandria.", "No lower state came from starting with parallel spins."]}, "run_times": {"relaxation_and_ground_state": ["The learned potential PET-MAD, first guess at the structure, which DFT may not use (5 atoms): 17 s on 4 vCPUs (AMD EPYC).", "r²SCAN single point, 5 runs (5 atoms): from 9 s (280 k-points, light settings) to 19 s (72 k-points, spin-polarised) on 4 vCPUs (AMD EPYC), summing to 63 s.", "r²SCAN relaxation (5 atoms, 336 k-points, 5 steps): 22 s on 4 vCPUs (AMD EPYC).", "r²SCAN single point with band energies (5 atoms, 400 k-points, bands at 302 k-points): 8 s on 16 vCPUs (AMD EPYC).", "r²SCAN single point with density of states (5 atoms, 189 k-points, 1,512-point k-mesh for the density of states): 8 s on 4 vCPUs (AMD EPYC).", "r²SCAN+SOC single point with density of states (5 atoms, 189 k-points, 1,512-point k-mesh for the density of states): 22 s on 16 vCPUs (AMD EPYC).", "Together these used 15 vCPU-minutes."]}}